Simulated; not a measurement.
{"step": "BH2OC(CH3)(CHC(CH3)(O))* → acac* + BH2*", "abbreviations": {"acac": "acetylacetonate, C5H7O2"}, "face": "Ru(10-15)", "about": "Part of a network of reactions for the thermal atomic layer deposition of Ru on itself. The slab was cut from the crystal at rev-vdW-DF2's lattice (a = 2.711, c = 4.276 Å), and is 7.2 Å thick, with its lowest 50% of atoms held. It has narrow (0001) terraces, between steps of both close-packed sorts. In rev-vdW-DF2's tests of this slab with Cl, CO and an adatom, a finer k-mesh than the energies' moved an energy of adsorption by up to 0.01 eV (0.6%), a wider cell (where the site was the same) by 0.01 eV (0.6%), and more held layers by 0.13 eV (7.0%), where the percentages are of those energies' mean size.", "method": "Plane-wave PAW DFT in our DFT code. rev-vdW-DF2 made the structures and vibrations, from starts that learned potentials proposed, and r²SCAN+rVV10, optB88-vdW and RPBE are single points on those structures. optB88-vdW is close kin to rev-vdW-DF2, so their agreement shows little, and RPBE has no dispersion, so it binds large fragments too weakly. A star marks what is adsorbed. Each fragment is alone in its cell on a clean face, where a film that grows is crowded and rough. Energies are electronic, with no zero-point energy unless they say so. The slab is Ru80, with its lowest 40 atoms held, in a cell of 1.35 nm² by 25 Å, with a dipole correction. Its k-mesh is 2×2 shifted for structures and 3×3 for energies, which are extrapolated from a Gaussian smearing of 0.2 eV. Each energy had a search for lower electronic states. rev-vdW-DF2's also tested for a magnet, and the other methods have spin only where it found one. Wavenumbers are with the slab held still, so by the reduced mass the stretch of a bond to one of its atoms is too low, by up to about half where that atom is much the lighter. Reactants and products are each at their lowest found, and apart, from runs that aren't among those timed here. Free molecules and solids were relaxed in rev-vdW-DF2 too, in cells and meshes of their own, and each method has one cutoff for them and the slab. Atoms count as bonded within 1.22 times the sum of their covalent radii plus 0.1 Å, and hollows of different stacking aren't told apart.", "search": "The learned potential PET-MAD began 18 scans and 40 guesses with the bonds half made, and refined the lowest, which it also tried at 24 other places. Another learned potential climbed from 32 copies of the lowest tops. DFT tried 2 of the lowest paths, and a lower one may exist. Moves between sites and conformers are taken to be faster than the step. One calculator jumped between all these structures, which is the likely cause of any warning on its trajectory's energy.", "known_errors": ["Against 15 barriers of small molecules on Ru, Rh, Ir and NiAl, derived from measurements (three are those of functionals that match molecular beams, one of them RPBE), the mean absolute error was 0.41 eV (46% of the mean size) in rev-vdW-DF2, 0.50 (55%) in r²SCAN+rVV10, 0.35 (39%) in optB88-vdW and 0.16 (18%) in RPBE. On average rev-vdW-DF2 put the 7 from the gas 0.56 eV (77%) too low, the 5 splittings on the surface 0.29 eV (31%) too low and the 3 recombinations 0.28 eV (22%) too high. In rev-vdW-DF2, 29 differences between them of over 0.2 eV (0.87 on average) were 58% off, and 86% had the right sign. So rev-vdW-DF2 missed our pass mark (0.2 eV and 25%, with differences under 50% off and 85% right in sign). RPBE met it. Trends between faces are barely tested. No measured case had a halogen, a precursor or a large ligand, or was on Mo or a silicide.", "A random 162 steps were searched again on PET-MAD alone, about three times as hard and from another seed. In rev-vdW-DF2 its top was over 0.1 eV lower (about 14% of a typical barrier) in 24, and that much higher in 11. Only 10 of the lower ones were converged saddles that lead to the products, and those were at most 0.5 eV lower.", "As a test of the program alone, VASP made r²SCAN+rVV10 single points on the same structures for 1099 steps of smaller fragments without spin. Its barriers differed from our DFT code's by a mean 0.004 eV (0.6% of their mean size), and by at most 0.03."], "outcome": "The top is a saddle that was converged on DFT's forces, with a negative curvature along its mode. DFT relaxations from its two sides gave the structures before and after it. Those could stop at 0.05 eV/Å, so either may be a shelf and no true minimum.", "top_above_the_reactants_eV": {"rev-vdW-DF2": 0.72, "r²SCAN+rVV10": 0.68, "optB88-vdW": 0.75, "RPBE": 0.55, "range": "0.20 eV, 30% of their mean size (0.07 eV without RPBE)"}, "top_above_the_free_molecule_eV": {"rev-vdW-DF2": -2.41, "r²SCAN+rVV10": -2.94, "optB88-vdW": -2.17, "RPBE": -0.55, "range": "2.39 eV, 118% of their mean size (0.77 eV without RPBE)", "signs": "agree"}, "reaction_energy_eV": {"rev-vdW-DF2": -0.22, "r²SCAN+rVV10": -0.31, "optB88-vdW": -0.23, "RPBE": -0.58, "range": "0.36 eV, 107% of their mean size (0.09 eV without RPBE)", "signs": "agree"}, "rates": {"about": "By transition-state theory, at kT/h over the highest in free energy of the top and the two sides, with no tunnelling, diffusion or count of equivalent paths. Where two fragments meet, a constant is per site, and is to be multiplied by both coverages. The adsorbate's atoms vibrate harmonically on a rigid slab, with imaginary modes and those under 50 cm⁻¹ raised to that, which understates the entropy of what is loosely bound.", "°C": [200, 300, 400], "forward": {"rev-vdW-DF2_zero_point_change_to_the_top_eV": -0.09, "rev-vdW-DF2_prefactor_over_the_top_at_300_°C_per_s": "3.4e+13", "log10_rate_constant_per_s": {"rev-vdW-DF2": [6.7, 8.0, 8.9], "r²SCAN+rVV10": [7.1, 8.3, 9.2], "optB88-vdW": [6.4, 7.7, 8.6], "RPBE": [8.5, 9.5, 10.1], "range": [2.1, 1.8, 1.5], "range_without_RPBE": [0.7, 0.6, 0.6]}}, "backward": {"rev-vdW-DF2_zero_point_change_to_the_top_eV": 0.0, "rev-vdW-DF2_prefactor_over_the_top_at_300_°C_per_s": "4.6e+12", "log10_rate_constant_per_s": {"rev-vdW-DF2": [2.6, 4.3, 5.6], "r²SCAN+rVV10": [2.0, 3.9, 5.2], "optB88-vdW": [2.1, 4.0, 5.3], "RPBE": [0.6, 2.7, 4.2], "range": [2.0, 1.6, 1.4], "range_without_RPBE": [0.6, 0.4, 0.4]}}, "from_the_gas": {"about": "Of an ideal gas that is trapped at every collision, and then either leaves or takes this step, on 15 sites a nm².", "collisions_per_site_and_s_at_10_Pa": [7600.0, 6900.0, 6400.0], "log10_chance_per_collision": {"rev-vdW-DF2": [0.0, 0.0, 0.0], "r²SCAN+rVV10": [0.0, 0.0, 0.0], "optB88-vdW": [0.0, 0.0, 0.0], "RPBE": [0.0, -0.1, -0.5], "range": [0.0, 0.1, 0.5], "range_without_RPBE": [0.0, 0.0, 0.0]}}}, "in_rev-vdW-DF2": {"apart": {"BH2OC(CH3)(CHC(CH3)(O))*": "B to 3 Ru; H to 1 Ru (×2); C to 1 Ru (×3); O to 1 Ru", "BH2*": "B to 5 Ru; H to 1 Ru", "acac*": "O to 1 Ru (×2); C to 1 Ru (×2)"}, "along_the_path": {"before": {"eV_against_the_top_on_the_structures_mesh": -0.16, "parting_B1–O4_Å": 1.55, "bonded": "B to 4 Ru; H to 1 Ru; H to 2 Ru; O to 1 Ru (×2); C to 1 Ru (×2)"}, "top": {"eV_against_the_top_on_the_structures_mesh": 0.0, "parting_B1–O4_Å": 1.97, "bonded": "B to 4 Ru; H to 1 Ru; H to 2 Ru; O to 1 Ru (×2); C to 1 Ru (×2)"}, "after": {"eV_against_the_top_on_the_structures_mesh": -0.33, "parting_B1–O4_Å": 2.85, "bonded": "B to 4 Ru; H to 1 Ru (×2); O to 1 Ru (×2); C to 1 Ru (×2)"}}, "at_the_top": {"bonds_to_the_slab_Å": {"B1–Ru(s)": [2.15, 2.26, 2.31, 2.5], "H2–Ru(s)": [1.83], "H3–Ru(s)": [1.91, 1.97], "O4–Ru(s)": [2.21], "C10–Ru(s)": [2.25], "C12–Ru(s)": [2.25], "O17–Ru(s)": [1.98]}, "own_bonds_Å": {"B1–H2": 1.34, "B1–H3": 1.38, "O4–C5": 1.31, "C5–C6": 1.5, "C5–C10": 1.43, "C10–C12": 1.47, "C12–C13": 1.52, "C12–O17": 1.35}, "bader_charge_e": -0.86, "bader_charges_e": {"B1": 0.73, "O4": -1.1, "C5": 0.69, "C6": 0.0, "C10": -0.13, "C12": 0.52, "C13": 0.02, "O17": -1.01}, "work_function_eV": {"clean": 4.87, "with_it": 4.37}, "d_band_centre_of_the_bonded_atoms_when_clean_eV": -1.42, "largest_move_of_a_slab_atom_Å": 0.11, "wavenumbers_cm-1": "280i 72 84 93 133 144 155 186 213 251 298 326 340 371 384 424 444 493 513 579 614 799 818 848 878 968 981 984 1000 1017 1118 1184 1214 1237 1321 1340 1345 1401 1404 1409 1418 1419 1432 1654 2907 2914 2964 2987 3027 3046 3060", "structure_Å": "B1 0.00 0.00 0.23; H2 0.72 0.59 1.19; H3 0.19 -1.36 0.39; O4 -1.68 -0.19 1.24; C5 -2.33 0.74 1.89; C6 -1.52 1.86 2.48; H7 -0.91 2.34 1.70; H8 -0.82 1.43 3.22; H9 -2.15 2.61 2.97; C10 -3.74 0.71 2.09; H11 -4.11 1.55 2.69; C12 -4.66 -0.42 2.01; C13 -6.00 -0.25 2.70; H14 -5.88 -0.46 3.77; H15 -6.73 -0.97 2.29; H16 -6.41 0.76 2.58; O17 -4.22 -1.69 1.94; Ru(s) -0.50 1.18 -1.50; Ru(s) -0.21 -1.54 -1.47; Ru(s) 1.75 1.39 -0.09; Ru(s) 2.10 -1.30 -0.11; Ru(s) -2.57 -0.44 -0.76; Ru(s) -4.80 0.75 0.10; Ru(s) -4.57 -2.02 0.02"}}, "notes": ["No barrier was sought between the gas and its adsorbed state."], "run_times": ["a search for a fragment's poses with the learned potential PET-MAD (97 atoms): 994 s on 16 vCPUs (AMD EPYC).", "a search for a step's saddles with the learned potential PET-MAD (97 atoms): 732 s on 16 vCPUs (AMD EPYC).", "rev-vdW-DF2 search for a saddle and its ends in our DFT code, with the learned potential PET-MAD choosing the steps (97 atoms): 802 s on 16 vCPUs (AMD EPYC).", "rev-vdW-DF2 relaxation of a slab in our DFT code (80 atoms): 45 s on 16 vCPUs (AMD EPYC).", "rev-vdW-DF2 single point on a slab in our DFT code, with a search for lower electronic states, 3 runs (80 to 97 atoms): 31 to 477 s each on 16 vCPUs (AMD EPYC).", "r²SCAN+rVV10 single point on a slab in our DFT code, with a search for lower electronic states, 2 runs (80 to 97 atoms): 170 to 256 s each on 16 vCPUs (AMD EPYC).", "optB88-vdW single point on a slab in our DFT code, with a search for lower electronic states, 2 runs (80 to 97 atoms): 45 to 113 s each on 16 vCPUs (AMD EPYC, Intel Xeon).", "RPBE single point on a slab in our DFT code, with a search for lower electronic states, 2 runs (80 to 97 atoms): 39 to 168 s each on 16 vCPUs (AMD EPYC, Intel Xeon).", "searches for saddles and their ends with a learned potential, and not DFT (97 atoms): 22 s on one shared H100.", "rev-vdW-DF2 force constants of an adsorbate by finite differences in our DFT code, 3 runs (97 atoms): 1,524 to 2,429 s each on 16 vCPUs (Intel Xeon)."]}